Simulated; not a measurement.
{"defect": "a vacancy of O", "place": "5.6 Å into the amorphous SiO₂ from interface 2, strained Si₀.₇₅Ge₀.₂₅(001) under SiO₂", "stack": "SiO₂ on strained Si₀.₇₅Ge₀.₂₅(001)", "series": ["the O vacancy in a stack of SiO₂ on strained Si₀.₇₅Ge₀.₂₅(001), by its depth at interface 2, strained Si₀.₇₅Ge₀.₂₅(001) under SiO₂"], "model": "The clean cell has 208 atoms and is 10.9 × 10.9 Å in the plane. It repeats 18 Å of Si₀.₇₅Ge₀.₂₅ and 12 Å of amorphous SiO₂, with no vacuum. In the plane the Si₀.₇₅Ge₀.₂₅ has r²SCAN's lattice constant of Si (a = 5.444 Å). The alloy is ordered, but its atoms that bond to the film's anions are all Si, and so are those that bear H. Its band edges are those of a 16-atom cell of another order, which in r²SCAN lay within 0.06 eV (about 10% of the gap) of the mean of six random 64-atom ones. The film is one small, fully bonded network of about 2.2 g/cm³, which stands in for the glass. The channel's atoms with one, two and three bonds to O number 2, 5 and 2 at interface 1, and 2, 5 and 0 at interface 2. The cell has the bonds of a model of SiO₂ on Si(001). That is one of 48 networks that were annealed by switching bonds under a model of springs, with six H atoms on chosen sorts of site. The learned potential PET-MAD relaxed the lowest, and r²SCAN chose among eight for a low energy, a clean gap, a small field in the channel and a usual density. The cell was aged until 47 anneals and pushes with PET-MAD proposed nothing that r²SCAN put 0.01 eV lower. r²SCAN then relaxed its atoms and its period. A real interface has many local structures, and this is only one. The disorder of so small a cell leaves a built-in field of about 0.5 V/nm in the film, in HSE06, which shifts its levels with depth. The alloy's order has two planes of pure Si and two of half Ge in turn, which a trend with depth will follow. The three planes beside interface 2 have no Ge.", "method": "Plane-wave PAW DFT in our DFT code, with waves that fade out about a cutoff of 510 eV and end at 561, the one k-point (¼, ¼, ¼) and 0.01 eV of Gaussian smearing. The meta-GGA r²SCAN and the screened hybrid HSE06 each relaxed all the atoms, at a fixed lattice. The learned potential PET-MAD, which knows no charge, relaxed 48 starts near this site and proposed 12 forms. Rough neutral single points, and then the relaxed states' orbitals, suggested which charges could be stable with the Fermi level between about -1.6 and 2.5 eV on HSE06's scale below. No charge past ±4 was tried, nor past ±2 in a cell that differs from the clean one only by an O atom or an added H. r²SCAN relaxed the likeliest forms, and some that were built by rule, with the charge +2, +1 or 0. In each charge that it held, it also relaxed any new form among the lowest two that another learned potential found from those forms and 32 or more distortions. That search had two rounds, whose starts and forms are counted together, repeats included. The second had more and other distortions, and handed up to twice as many forms to r²SCAN. HSE06 relaxed the lowest of them and further starts, with the charge 0. Each charge's lowest state was then solved again, in every functional, with a free spin and a search for lower electronic states. A charge counts only if it stays at the defect. Its periodic images are removed by this study's own solution of Komsa and Pasquarello's model, with a Gaussian charge and a fitted dipole between layers of calculated permittivity, lined up at the far atoms. As a check, HSE06 relaxed each state again in a cell of twice the area, without that search. A layer's band edges are calculated apart, in the same functional on a k-mesh, and lined up by the potential at its inner atoms. They are the bulk material's, and lack a thin layer's confinement, though a monolayer's are those of the lone sheet. A crystal's have r²SCAN's shift from spin–orbit coupling, which nothing else has, and a glass's lie in the tails of its bands. No energy has vibrations or temperature.", "known_errors": "Against 10 measured levels of dangling bonds at Si and SiC under SiO₂, HSE06 was 0.58 eV off on average (28% of the gap). That failed our check, as it did no better between like cases than predicting no change. On Si its +1/0 levels were on average 0.31 eV too low (28%), and its 0/−1 levels 0.13 eV too high (12%). On SiC those of a C adatom over a second-layer C, which may not be the measured centre, were 2.01 eV too high (62%). Against 46 measured levels of main-group defects in bulk crystals, placed in the middle of such stacks' channels, HSE06 gave a value for 43, and was 0.13 eV off on average (7% of the gap). That missed our marks, but beat predicting no change between like cases. Against 24 measured levels of transition metals placed likewise, HSE06 was 0.18 eV off on average (13% of the gap). That passed our check. Against 9 measured levels in insulators, which are less surely assigned, HSE06 gave a value for 7, and was 0.54 eV off on average (8% of the insulator's calculated gap), mostly too low. That missed our marks, but beat predicting no change between like cases. Against 36 measured valence offsets at insulators, HSE06 was 0.73 eV off on average (36% of their size), mostly too low. That missed our marks, but beat predicting no change between like cases. HSE06's isotropic hyperfine couplings were a median of 22% from 9 measured ones. That missed our marks, but beat predicting no change between like cases. A 4×4 k-mesh moved r²SCAN's formation energies of seven defects by up to 0.03 eV (about 1%) in a stack on Si that is 12 Å wide, and a Si vacancy's by 0.18 eV (about 5%) in one of 11 Å. The search for forms had one round unless the method says two, and it can miss a lower one, above all in a glass. After one round, a harder search put some charge over 0.1 eV lower in r²SCAN in 18 of 70 random defects, by 0.55 eV on average (19% of those formation energies) and up to 1.3. After two, a third round did so in 8 of 50 others, by 0.47 eV on average (23% of those formation energies) and up to 1.0. A state with fewer than two unpaired electrons had our DFT code's light search for lower electronic states, and its standard one lowered none of 180 such states. In 139 defects, VASP's r²SCAN levels on the same structures differed by 0.02 eV on average (0.8% of the first layer's HSE06 gap).", "notes": ["Other charges were tried only in r²SCAN, which gave none that HSE06 took up. This cell can't show a shallow level.", "The defect may have further levels in its own layer's wider gap, since a charge whose orbital lies in the bands of Si₀.₇₅Ge₀.₂₅ can't be kept on it here."], "conventions": "Edges, levels and orbitals count from each functional's own valence edge of Si₀.₇₅Ge₀.₂₅, where that layer comes nearest to the defect. A formation energy has the Fermi level there, and exchanges atoms with O₂ molecules. Atoms keep their numbers in the clean stack. The near atoms' places count from the defect's centre, with z across the layers. Each is at its periodic image nearest that, so a bond may cross the cell's edge. An IAO charge is an atom's charge in our DFT code's intrinsic atomic orbitals.", "the_site_in_the_clean_stack_in_HSE06": {"atoms": [{"atom": "O182", "bonds_angstrom": ["Si 1.612", "Si 1.616"], "bond_angles_degrees": [148.3], "iao_charge": -0.92}], "distances_between_its_neighbours_angstrom": [3.11]}, "band_edges_eV": {"HSE06": {"Si₀.₇₅Ge₀.₂₅": {"valence": 0.0, "conduction": 0.91}, "amorphous SiO₂": {"valence": -4.06, "conduction": 3.41}}, "HISS": {"Si₀.₇₅Ge₀.₂₅": {"valence": 0.0, "conduction": 1.17}, "amorphous SiO₂": {"valence": -4.58, "conduction": 3.96}}, "TASK": {"Si₀.₇₅Ge₀.₂₅": {"valence": 0.0, "conduction": 0.84}, "amorphous SiO₂": {"valence": -3.83, "conduction": 4.67}}, "r²SCAN": {"Si₀.₇₅Ge₀.₂₅": {"valence": 0.0, "conduction": 0.57}, "amorphous SiO₂": {"valence": -3.45, "conduction": 2.91}}, "G₀W₀ from HSE06, in the bulk crystal, on HSE06's scale, with no like correction to the defect's levels": {"known_error": "G₀W₀'s edges aren't shown to be better than the hybrids'. It has no vertex terms or vibrations, its gap of Si is 1.41 eV, or 26% over the 1.12 measured at room temperature, and a start from r²SCAN made seven crystals' gaps 6 to 15% narrower.", "Si₀.₇₅Ge₀.₂₅": {"valence": -0.55, "conduction": 0.63}}}, "lowest held charges as the Fermi level rises through the gap of Si₀.₇₅Ge₀.₂₅": {"HSE06": ["0"], "HISS": ["0"], "TASK": ["0"], "r²SCAN": ["0"]}, "charge_states": [{"charge": "0", "formation_energy_eV": {"HSE06": 5.69, "HISS": 6.13, "r²SCAN": 5.85}, "in_HSE06": {"net_spin_moment_mu_B": 0, "atoms": [{"atom": "Si132", "bonds_angstrom": {"O158": 1.632, "O180": 1.64, "O193": 1.648, "Si141": 2.467}, "bond_angles_degrees": [97.6, 105.0, 106.3, 111.0, 114.9, 121.3], "iao_charge": 1.39, "iao_charge_in_the_clean_stack": 1.85}, {"atom": "Si141", "bonds_angstrom": {"O149": 1.62, "O150": 1.633, "O163": 1.655, "Si132": 2.467}, "bond_angles_degrees": [99.5, 103.8, 108.0, 109.8, 113.0, 121.0], "iao_charge": 1.42, "iao_charge_in_the_clean_stack": 1.86}], "distances_across_the_defect_angstrom": {"Si132–Si141": 2.47}, "new_bonds_angstrom": {"Si132–Si141": 2.47}, "largest_move_of_a_host_atom_angstrom": {"within 5 Å": 0.4, "beyond": 0.29}, "localised_orbitals": [{"eV": -3.29, "spin": "both", "filling": 1.0, "share_on_the_near_atoms": 0.4, "largest_shares": {"Si132": 0.11, "Si141": 0.1, "O158": 0.04, "O149": 0.04}}, {"eV": -3.29, "spin": "both", "filling": 1.0, "share_on_the_near_atoms": 0.39, "largest_shares": {"Si132": 0.1, "Si141": 0.1, "O149": 0.04, "O158": 0.04}}], "included_correction_for_periodic_images_eV": 0.0, "near_atoms_angstrom": {"Si141": [0.64, -1.08, -0.04], "Si132": [-0.85, 0.73, -0.79], "O150": [1.88, -0.79, 0.98], "O180": [-1.78, 1.56, 0.28], "O149": [1.37, -1.42, -1.45], "O163": [-0.18, -2.43, 0.45], "O158": [-1.88, -0.18, -1.68], "O193": [-0.13, 1.89, -1.72], "Si136": [2.87, -0.22, 2.12], "O165": [2.19, 1.18, 2.58], "Si122": [1.4, -2.28, -2.81], "O194": [1.47, 3.42, 1.18], "O202": [-1.88, -1.05, 3.3], "O181": [-1.99, 1.67, 3.02], "Si119": [-3.15, 2.44, 0.26], "Si140": [-0.35, -3.76, 1.39], "Si127": [-2.44, -0.32, -3.19]}}, "change of HSE06's formation energy in a cell of twice the area, eV": -0.01, "higher_forms_without_the_electronic_search": {"r²SCAN": [{"eV_higher": 0.03, "net_spin_moment_mu_B": 0, "new_bonds_angstrom": {"Si132–Si141": 2.46}}]}}], "to_add_to_HSE06's_formation_energies_eV": {"with O from amorphous SiO₂ that is in equilibrium with the element Si": -4.29}, "charges_tried_and_not_held": {"r²SCAN": {"+2": "a hole lay in the stack's own filled states, wholly or in part"}}, "agreement_of_the_functionals": {"formation_energies_of_one_sign": "1 of 1"}, "run_times": ["r²SCAN relaxation in our DFT code, 11 runs (207 to 208 atoms): 37 to 422 s each on 16 vCPUs (AMD EPYC, Intel Xeon).", "search of the defect's forms with the learned potential PET-MAD, 2 runs (207 atoms): 188 to 229 s each on 16 vCPUs (AMD EPYC, Intel Xeon).", "r²SCAN single point with a search for lower states in our DFT code, 5 runs (207 to 208 atoms): 87 to 791 s each on 16 vCPUs (AMD EPYC, Intel Xeon).", "r²SCAN rough single points on the proposed forms in our DFT code, 4 runs (207 atoms): 49 to 90 s each on 16 vCPUs (AMD EPYC, Intel Xeon).", "relaxations with a learned potential, and not DFT, 4 runs (207 atoms): 5 to 8 s each on one shared H100.", "HSE06 relaxation in our DFT code (208 atoms): 221 s on 16 vCPUs (AMD EPYC).", "HSE06 single point with a search for lower states in our DFT code (208 atoms): 34 s on one H100.", "HSE06 relaxation in our DFT code, 3 runs (207 to 416 atoms): 17 to 40 s each on one H200.", "HSE06 single point with a search for lower states in our DFT code (207 atoms): 26 s on one H200.", "HISS single point with a search for lower states in our DFT code, 2 runs (207 to 208 atoms): 42 to 58 s each on one H200.", "TASK single point with a search for lower states in our DFT code, 2 runs (207 to 208 atoms): 91 to 94 s each on 16 vCPUs (AMD EPYC)."]}